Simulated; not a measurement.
{"formula": "NaAg3O2", "space_group": "Ibam", "property": "lattice thermal conductivity", "of": {"temperature_K": 300}, "method": {"name": "the phonons' Boltzmann equation with three-phonon, four-phonon and isotope scattering, and wave-like tunnelling between branches, on forces from r²SCAN", "program": "The DFT code, phono3py 4.13 and FourPhonon 1.3, with our own scripts for the force constants", "known_error": "In our test of r²SCAN near 300 K on 44 crystals that are bonded in three dimensions, it lay typically 13% above single crystals' measured values and 50% above polycrystals', and one in ten was off by a factor of 2."}, "notes": ["The conductivity is a mean over directions, for the perfect lattice as it is at 0 K, whether or not that survives to this temperature.", "The force constants were fitted to the forces in 118 randomly displaced supercells, with Born charges found by perturbation theory with r²SCAN.", "The strongest bonds set the cubic forces' share, which says little of a loosely held atom.", "The carriers' medians are weighted by the heat that each mode carries, and that of the free path needn't be the product of the other two. These medians follow whichever modes still carry the heat, so more scattering can raise them.", "The carriers' speed along a direction is only its part that way, and the figures that name no direction are of the mean.", "Branches are counted from the lowest at each wavevector.", "The phonons' mesh has 810 wavevectors, and a listed mode's share of the heat is that of all its equivalent wavevectors together. The modes nearest Γ also stand for the longer waves that the mesh misses, so their shares, and those of the lowest frequencies, depend on the mesh. The four-phonon rates are sampled at random, so the lifetime and share of a mode that is scattered mostly that way can be far off.", "Tunnelling between branches is in the conductivity, and is left out of the shares of the heat and of the medians.", "An element's sites are numbered in the order in which the structure lists them.", "Wavevectors q are in the reciprocal axes of the conventional cell. After ≡ comes the shortest equivalent one.", "The remaining notes are on the crystal's structure and ground state.", "r²SCAN puts Cu's and Ag's filled d levels too high, so such a compound's gap is typically 0.8 to 1.5 eV too narrow, and can close."], "values": {"conductivity_W_per_m_K": 2.3, "conductivity_by_axis_W_per_m_K": {"a": 1.4, "b": 2.0, "c": 3.4}, "isotopically_pure_conductivity_W_per_m_K": 2.3, "conductivity_in_100_nm_grains_W_per_m_K": 1.9, "conductivity_by_axis_within_one_100_nm_grain_W_per_m_K": {"a": 1.1, "b": 1.6, "c": 3.0}, "frequency_below_which_heat_is_carried_in_100_nm_grains_cm-1": {"50%": 51, "90%": 210}, "percent_of_heat_by_the_lowest_three_branches_in_100_nm_grains": 41, "lattice_thermal_diffusivity_mm2_per_s": 0.99, "isochoric_heat_capacity_MJ_per_m3_K": 2.3, "heat_carriers": {"median_free_path_nm": 8.0, "median_speed_km_per_s": 1.4, "median_lifetime_ps": 6.2, "percent_of_heat_capacity_that_carries_half_the_heat": 3.6}, "heat_carriers_along_the_best_direction": {"median_speed_km_per_s": 1.2, "median_lifetime_ps": 5.3, "percent_of_heat_capacity_that_carries_half_the_heat": 3.3}, "heat_carriers_along_the_worst_direction": {"median_speed_km_per_s": 0.89, "median_lifetime_ps": 6.4, "percent_of_heat_capacity_that_carries_half_the_heat": 1.3}, "frequency_below_which_heat_is_carried_cm-1": {"50%": 45, "90%": 147}, "percent_of_heat_by_frequency_cm-1": {"0 to 25": 23, "25 to 50": 34, "50 to 75": 16, "75 to 100": 9, "100 to 125": 6, "125 to 150": 3, "150 to 175": 0, "175 to 200": 1, "200 to 225": 2, "225 to 250": 3, "over 250": 4}, "percent_of_heat_by_branch": {"1": 18, "2": 20, "3": 9, "4": 14, "5": 4, "6": 3, "7 to 36": 32}, "modes_that_carry_the_most_heat": [{"branch": 4, "at": "q = (0, 0, 1/9)", "equivalent_wavevectors": 2, "frequency_cm-1": 26, "speed_km_per_s": 4.0, "lifetime_ps": 23, "percent_of_heat": 1.9}, {"branch": 4, "at": "q = (0, 1/5, 1/9)", "equivalent_wavevectors": 4, "frequency_cm-1": 34, "speed_km_per_s": 3.4, "lifetime_ps": 19, "percent_of_heat": 1.9}, {"branch": 3, "at": "q = (0, 1/5, 0)", "equivalent_wavevectors": 2, "frequency_cm-1": 24, "speed_km_per_s": 3.6, "lifetime_ps": 28, "percent_of_heat": 1.8}, {"branch": 2, "at": "q = (0, 0, 1/9)", "equivalent_wavevectors": 2, "frequency_cm-1": 11, "speed_km_per_s": 1.8, "lifetime_ps": 110, "percent_of_heat": 1.6}, {"branch": 4, "at": "q = (1/9, 1/5, 1/9)", "equivalent_wavevectors": 8, "frequency_cm-1": 38, "speed_km_per_s": 2.9, "lifetime_ps": 13, "percent_of_heat": 1.6}, {"branch": 2, "at": "q = (0, 1/5, 0)", "equivalent_wavevectors": 2, "frequency_cm-1": 11, "speed_km_per_s": 1.6, "lifetime_ps": 120, "percent_of_heat": 1.6}, {"branch": 1, "at": "q = (1/9, 0, 0)", "equivalent_wavevectors": 2, "frequency_cm-1": 8, "speed_km_per_s": 1.3, "lifetime_ps": 190, "percent_of_heat": 1.4}, {"branch": 2, "at": "q = (1/9, 1/5, 0)", "equivalent_wavevectors": 4, "frequency_cm-1": 13, "speed_km_per_s": 1.5, "lifetime_ps": 72, "percent_of_heat": 1.3}], "heat_capacity_weighted_anharmonic_linewidth_percent_of_frequency": 2.7, "cubic_forces_at_classical_thermal_displacements_percent_of_harmonic": 24, "four_phonon_percent_of_heat_carrying_phonons_scattering": 27, "tunnelling_percent_of_conductivity": 9}, "structure": {"cell": {"a": 6.115, "b": 10.451, "c": 5.953}, "sites": [["Na", "4a", 0, 0, 0.25], ["Ag", "4d", 0.5, 0, 0], ["Ag", "8e", 0.25, 0.25, 0.25], ["O", "8j", 0.2107, 0.1103, 0]], "relaxed_in": "r²SCAN", "starting_structure": "a measured one from the Crystallography Open Database"}, "ground_state": {"method": "r²SCAN", "program": "dft", "energy_above_hull_meV_per_atom": 0, "magnetic_order": "none"}, "notes_on_the_results": {"notes": ["The conductivity would be 44% higher without four-phonon scattering, and 2% lower in the relaxation-time approximation.", "Our own correction for the longest sound waves, which phono3py's mesh samples poorly, gives 8% of the conductivity.", "The grains' walls are taken to scatter every phonon. The conductivity in grains includes 0.21 W/(m K) of tunnelling, which was calculated again with the walls' scattering added to the modes' widths. The values by axis within one grain include tunnelling.", "Tunnelling isn't calculated again for the mean values without four-phonon scattering and with one isotope of each element, but is held at 0.21 W/(m K).", "By the fitted force constants, the lowest optical mode at Γ is 24 cm⁻¹, moving the atoms mostly along b, with 92% of its kinetic energy on Ag (51% on Ag1 and 41% on Ag2); and the lowest mode of the waves that double the cell, at the zone-boundary point q = (0, 0, 1) ≡ (0, 1, 0), is 30 cm⁻¹, moving the atoms mostly along c, with 91% of its kinetic energy on Ag (91% on Ag2). Under 40 cm⁻¹ the fit can be off by tens of cm⁻¹, and can hide a weak instability. A mode can be low because its atoms are heavy, so these shares needn't show which atom is held most loosely.", "A separate calculation of its harmonic spectrum, by frozen waves, found no imaginary mode at its own wavevectors."]}, "run_times": {"this_property": ["Drawing of randomly displaced supercells: 1 s on 4 vCPUs (AMD EPYC).", "r²SCAN single point, 98 runs: from 9 s (48 atoms, 12 k-points) to 25 s (60 atoms, 9 k-points) on 16 vCPUs (AMD EPYC), summing to 24 min.", "r²SCAN single point, 24 runs (36 atoms): from 19 s (9 k-points) to 31 s (12 k-points) on 4 vCPUs (AMD EPYC), summing to 11 min.", "r²SCAN DFPT permittivity and Born charges with their ground state (12 atoms, 128 k-points, further k-points of its own for the field's response): 73 s on 4 vCPUs (AMD EPYC 9R45).", "phono3py and FourPhonon, phonon Boltzmann transport with three-phonon scattering and randomly sampled four-phonon processes, after a fit of force constants to given forces (12 atoms, 810 three-phonon q-points): 3.8 min on 16 vCPUs (AMD EPYC).", "Together these used 8.3 vCPU-hours."]}}